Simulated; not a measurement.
{"formula": "Bi2ZnF8", "space_group": "C2/m", "property": "refractive index and optical absorption", "method": {"name": "r²SCAN with spin–orbit coupling, by independent particles, with the shift that would give HSE06's gap without the coupling, and without excitons, local fields or phonons", "program": "dft", "known_error": "In our tests it missed 15 measured gaps of compounds of Tl, Pb or Bi by 0.4 eV on average, mostly too low, and eight refractive indices were 4% too high."}, "notes": ["Each transition is smeared by 0.1 eV, which limits how well an onset is placed.", "The remaining notes are on the crystal's structure and ground state.", "Without spin–orbit coupling, the gap in r²SCAN of a compound of Pb, Bi or Po can be far wider than the real one, as it is in PbTe and Bi₂Te₃.", "With spin–orbit coupling a gap in r²SCAN is usually too narrow, so it needn't be nearer the real one than the gap without."], "structure": {"cell": {"a": 9.821, "b": 7.3, "c": 4.714, "beta": 109.96}, "sites": [["Bi", "4i", 0.3223, 0, 0.6485], ["Zn", "2a", 0, 0, 0], ["F", "4i", 0.1286, 0, 0.7573], ["F", "4i", 0.4107, 0, 0.1607], ["F", "8j", 0.1421, 0.1887, 0.2618]], "relaxed_in": "r²SCAN", "starting_structure": "a calculated one from the Alexandria database"}, "values": {"refractive_index_at_long_wavelengths": 1.66, "electronic_permittivity": 2.77, "refractive_index_at_589_nm": 1.7, "refractive_index_at_589_nm_by_polarisation": {"at 7° from c": 1.68, "along b": 1.69, "nearly perpendicular to the bc plane": 1.71}, "birefringence_at_long_wavelengths": 0.027, "birefringence_at_589_nm": 0.026, "abbe_number": 30, "onset_of_direct_absorption_at_1_per_μm_eV": 5.46, "onset_above_band_gap_eV": 0.15, "onset_of_direct_absorption_at_10_per_μm_eV": 5.63, "direct_absorption_at_589_nm_per_μm": 0, "efficiency_of_an_ideal_solar_cell_0.5_μm_thick_by_direct_absorption_percent": 0.0}, "ground_state": {"method": "r²SCAN", "program": "dft", "energy_above_hull_meV_per_atom": 25, "magnetic_order": "none"}, "notes_on_the_results": {"notes": ["Every transition is moved up by 1.01 eV, which without the coupling would make the least direct gap 6.24 eV, as in HSE06. The coupling narrows r²SCAN's least direct gap by 0.79 eV, to 4.45 eV, which the shift makes 5.46 eV. It narrows r²SCAN's band gap by 0.76 eV, and the same change turns the 6.06 eV in HSE06 into 5.30 eV.", "All polarisations reach 1 per μm together, at 5.46 eV.", "Up to 12 eV, the mean ε₂, smoothed, has peaks of 3.2 at 6.0 eV, 3.5 at 8.1 eV and 3.1 at 9.6 eV.", "Without the coupling, by the same functional and shift, absorption would reach 1 per μm at 6.30 eV, which is 0.24 eV above its band gap of 6.06 eV; the spread between polarisations would be 0.10 eV; the index at 589 nm would be 1.73; the Abbe number would be 42.9; a film's efficiency would be 0.0%."]}, "run_times": {"this_property": ["r²SCAN single point (11 atoms, 60 k-points): 8 s on 4 vCPUs (AMD EPYC).", "HSE06 single point with band energies (11 atoms, 36 k-points, bands at 6 k-points): 16 s on 16 vCPUs (AMD EPYC).", "r²SCAN+SOC single point with band energies (11 atoms, 60 k-points, with a search for the band edges over many further k-points): 11 s on 16 vCPUs (AMD EPYC).", "r²SCAN+SOC single point with independent-particle optics (11 atoms, 126 k-points, 3,402-point k-mesh for the optics, 70 empty bands): 23 min on 16 vCPUs (AMD EPYC).", "r²SCAN single point with independent-particle optics (11 atoms, 126 k-points, 3,402-point k-mesh for the optics, 35 empty bands): 2.5 min on 16 vCPUs (AMD EPYC).", "r²SCAN single point with independent-particle optics (11 atoms, 120 k-points, 35 empty bands): 6.3 min on 4 vCPUs (AMD EPYC).", "Together these used 7.3 vCPU-hours."]}}